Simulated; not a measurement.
{"formula": "LuRe2", "space_group": "P6_3/mmc", "property": "optical response and colour of a metal", "method": {"name": "r²SCAN", "program": "dft", "known_error": "In our tests on 21 metals, its reflectance near 633 nm missed the measured one by 4 percentage points in the median, but by 19 to 28 in copper, TiN and AuAl₂, and in an earlier test by 38 in VN."}, "notes": ["The spectrum is that of independent particles, without local fields or spin–orbit coupling. The free electrons' damping isn't calculated, but taken as 0.1 eV. The transitions between bands are smeared by 0.1 eV, and their lifetimes, which would smooth peaks and dips, are left out.", "A reflectance is a flat surface's at normal incidence, and the colour is that of its mirror reflection in daylight. They and ε are means over polarisations. The film is free-standing and has that mean ε, and the sunlight is AM1.5G. The sphere is far smaller than the wavelength, and a value for a range is a mean over photon energy.", "The lowest plasmon is taken as the first energy at which ε₁ rises through zero with an ε₂ under 2, or under 5 if that zero is sharp. The strongest peak of energy loss can lie far higher. Over 8 eV ε₁ often grazes zero, so the plasmon can be many eV wide, and another zero could have counted. Its energy hasn't been tested against measurement."], "values": {"unscreened_plasma_energy_of_free_electrons_eV": 4.23, "least_unscreened_plasma_energy_over_polarisations_eV": 3.98, "polarisation_of_plasmon_and_onset": "along c", "lowest_plasmon_eV": 20.88, "interband_onset_eV": null, "reflectance_percent": {"450 nm": 56, "550 nm": 62, "633 nm": 65, "650 nm": 64}, "permittivity_at_633_nm": {"ε1": -4.3, "ε2": 32}, "interband_ε2": {"0.5 eV": 63, "0.75 eV": 57, "1 eV": 49, "1.25 eV": 44, "1.5 eV": 43, "2 eV": 31, "3 eV": 16, "5 eV": 10}, "plasmonic_quality_−ε1/ε2_at_633_nm": 0.13, "colour_CIELAB": {"L*": 83, "a*": 1, "b*": 6, "C*": 6}, "sunlight_absorbed_by_an_opaque_piece_percent": 37, "daylight_through_a_10_nm_film_percent": 17, "width_of_hyperbolic_range_eV": 0.0, "absorption_of_a_small_sphere_in_water_um2_per_um3": {"400 to 700 nm": 13, "700 to 1350 nm": 3.4}, "mean_interband_ε2_from_800_to_2500_nm": 50}, "structure": {"cell": {"a": 5.34, "c": 8.701}, "sites": [["Lu", "4f", "1/3", "2/3", 0.0621], ["Re", "2a", 0, 0, 0], ["Re", "6h", 0.8288, 0.6576, 0.25]], "relaxed_in": "r²SCAN", "starting_structure": "a calculated one from the Materials Project"}, "ground_state": {"method": "r²SCAN", "program": "dft", "energy_above_hull_meV_per_atom": 0, "magnetic_order": "none"}, "notes_on_the_results": {"notes": ["The free electrons' plasma energy is 4.23 eV (4.0 across c and 4.7 along c). The plasmon is given for light polarised along c, where the crystal conducts best. That polarisation's ε₁ first rises through zero at 1.00 eV, but with an ε₂ of 48 that is too damped to count as a plasmon. The lowest zero that is sharp, or has little loss, is the plasmon at 20.88 eV.", "For light polarised along c, the ε₂ of the transitions between bands is already over 1 at 0.3 eV, the lowest energy that is looked at, so no onset is given. A clear window, in which it stays under 1 just above the plasmon, is looked for only where the plasmon lies under 5 eV.", "At 633 nm, by axis, ε is 1.5 + 36i across c and −16 + 25i along c. Depending on the polarisation, it reflects 62% across c and 71% along c, a contrast of 9 points.", "The absorption of a small sphere of it in water has no strong, clear peak between 0.5 and 5 eV, but rises to 52 μm² per μm³ by 5 eV. The sphere's plasmon needs ε₁ near −3.5 and a small ε₂.", "From 4.04 eV to 4.70 eV, ε₁ is negative for one polarisation and positive for another, and that is the widest of several such stretches. But to count as hyperbolic it has to be larger in size than ε₂ in both, and no such range is 0.05 eV wide. Within that stretch it comes nearest at 4.36 eV, where ε is −2.4 + 12i across c and 1.9 + 11i along c."]}, "run_times": {"this_property": ["r²SCAN single point with independent-particle optics (12 atoms, 320 k-points, 237 bands, k·p interpolation between the k-points): 3.3 min on 4 vCPUs (AMD EPYC)."]}}